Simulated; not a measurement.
{"formula": "AuSn3Te2", "space_group": "I4/mmm", "property": "plasma frequency and Fermi velocity", "method": {"name": "r²SCAN+rVV10", "program": "The DFT code and BoltzTraP2 26.3.1", "known_error": "In our tests on 28 metals, its plasma frequencies missed the measured ones by 13% in the median and were mostly too high, most of all in the magnets Fe and FeSn, at 1.7 and 2.6 times the measured."}, "notes": ["BoltzTraP2 interpolated the bands from 264 irreducible k-points. The sums over the Fermi surface are at 300 K, without spin–orbit coupling. The plasma frequency is Drude's, unscreened. All electrons are taken to have one mean free path λ, which isn't calculated. Correlations that make electrons heavier are left out."], "values": {"plasma_frequency_eV": 5.25, "rms_fermi_velocity_1e5_m_per_s": 8.95, "resistivity_times_mean_free_path_1e-16_ohm_m2": 17.6, "lowest_plasma_frequency_eV": 4.99, "highest_plasma_frequency_eV": 5.73, "resistivity_times_mean_free_path_along_best_axis_1e-16_ohm_m2": 14.6, "resistivity_times_mean_free_path_along_worst_axis_1e-16_ohm_m2": 19.6}, "structure": {"cell": {"a": 4.289, "c": 18.23}, "sites": [["Au", "2a", 0, 0, 0], ["Sn", "2b", 0, 0, 0.5], ["Sn", "4e", 0, 0, 0.1514], ["Te", "4e", 0, 0, 0.3264]], "relaxed_in": "r²SCAN+rVV10", "starting_structure": "a calculated one from the Alexandria database"}, "ground_state": {"method": "r²SCAN+rVV10", "program": "dft", "energy_above_hull_meV_per_atom": 77, "magnetic_order": "none"}, "notes_on_the_results": {"notes": ["The plasma frequency is 4.99 eV in the ab plane and 5.73 along c, with a root mean square of 5.25. On their own k-mesh, these sums have 0.37 states per eV and atom at the Fermi level.", "The resistivity times λ is 19.6 × 10⁻¹⁶ Ω m² in the ab plane and 14.6 along c, with a harmonic mean of 17.6."]}, "run_times": {"this_property": ["r²SCAN+rVV10 single point with band energies, 2 runs (6 atoms, 243 k-points): 10 s (bands at 60 k-points) and 14 s (bands at 108 k-points) on 4 vCPUs (AMD EPYC).", "r²SCAN+rVV10 single point with band energies, 3 runs (6 atoms, 243 k-points): from 9 s (bands at 264 k-points) to 11 s (bands at 320 k-points) on 16 vCPUs (AMD EPYC), summing to 30 s.", "BoltzTraP2, band interpolation and Boltzmann transport, 3 runs (6 atoms, 4 bands): from 10 s (60 irreducible k-points) to 10 s (264 irreducible k-points) on 4 vCPUs (AMD EPYC), summing to 30 s.", "Together these used 12 vCPU-minutes."]}}